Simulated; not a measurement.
{"material": "amorphous Ti₀.₆Ga₀.₄O₁.₈ on InSb", "family": "amorphous insulators on silicon, germanium and other cubic channels", "design": {"channel": "InSb", "host": "Ti", "guest": "Ga", "share": 0.4, "nitrogen": 0}, "what": "one periodic stack of amorphous Ti₀.₆Ga₀.₄O₁.₈ and InSb(001), with two interfaces", "formula": "Ga28In48Ti42O138Sb40", "method": "A stack is periodic, with two abrupt interfaces on InSb(001), and has no native oxide, interlayer, hydrogen or fixed charge. Both of the channel's faces end in In. The insulator has just enough extra anions to take the electrons of the faces' cut bonds. The insulator was melted and quenched between the faces by the learned potential PET-MAD, with every mass set to 25 u, under restraints that keep the channel whole, its back bonds free of anions, the anions apart and the film unpolarised. Then r²SCAN relaxed it for up to about eight steps at one k-point, with the channel's inner planes held, and lined up the two sides by the potentials at their atoms. The insulator's edges are medians over 6 cells of the glass alone, which PET-MAD quenched and r²SCAN relaxed. They are from PBE0 with 1/ε∞ of exact exchange, in one snapshot of PET-MAD's zero-point and 300 K vibrations. The channel's edges are HSE06's at r²SCAN's lattice, with the valence edge raised as spin–orbit coupling raises r²SCAN's. The code is our DFT code, but for the channel's lattice and spin–orbit shift and the glass's ε∞, which are VASP's.", "check_against_measurements": {"summary": "This method failed its check, against internal photoemission from one group on 12 channels and photoemission from seven groups on silicon. Between channels, a change in the insulator's conduction edge over the channel's valence edge was 0.68 eV off (root mean square), where 0.5 was allowed and predicting no change gives 0.70. A change of insulator was 0.69 eV off for electrons, against 0.64, and 0.87 for holes, against 0.92. Without silica, both were about twice as far off as predicting no change. Against internal photoemission, the conduction edges of insulators other than silica lay 0.5 eV too low on silicon, on average, and 0.5 eV too high on germanium. Barriers for holes were 0.7 eV too high on average, and Al₂O₃'s and HfO₂'s on silicon 0.9 to 2.3 eV too high. Nine of the alloy channels weren't compared, SiGe among them. The channel's gap, which the barrier for electrons subtracts, is unchecked, as are the density, the permittivity and the bonds.", "properties": {}}, "caveats": ["The potential feels no long-range field, and it sets where the ions near the interface end up, and so the interface's dipole. Melting eight pairs again in r²SCAN moved their mean barriers by up to 0.7 eV, and the standard errors leave that out.", "A stack has a gap if r²SCAN gives it over 0.3 eV at its one k-point. The others are averaged in, and the mean is unsound if they are the majority.", "By our own rule, a cell is partly crystallised if its cations' strongest Bragg peak is over half a perfect crystal's. Glassy ones have 0.15 to 0.4 of it, and some lie between.", "The hybrid's gaps of these glasses can miss those of real films by about 2 eV either way. Silica's is 9.9 eV against a measured 8.9 (Afanas'ev and Stesmans, 2000)."], "caution": "Some of these results are doubtful; see the notes after them.", "this_stack": {"electron_barrier_ev": 2.056, "hole_barrier_ev": 3.084, "r2scan_gap_at_one_k_point_ev": 1.119}, "mean_of_all_stacks": {"electron_barrier_ev": 1.999, "hole_barrier_ev": 3.141, "percent_with_a_gap": 100.0}, "partly_crystallised": false, "strongest_bragg_peak_of_the_cations": 0.175, "mean_atom_of_the_channel_faces": {"bonds_to_insulator_anions": 2.5, "bonds_to_insulator_cations": 0.375, "bonds_along_the_face": 0.0, "share_with_under_four_bonds": 0.0}, "largest_force_left_ev_angstrom": 0.025, "quench_ps": 15.0, "structure_from_learned_potential": {"lattice_angstrom": [[13.113, 0.0, 0.0], [0.0, 13.113, 0.0], [0.0, 0.0, 34.128]], "sites_fractional": [["In", 0.9686, 0.0037, 0.4928], ["In", 0.2596, 0.2758, 0.4926], ["In", 0.0529, 0.5139, 0.4815], ["In", 0.2385, 0.7601, 0.4892], ["In", 0.5238, 0.0136, 0.4648], ["In", 0.724, 0.2387, 0.4775], ["In", 0.5225, 0.5411, 0.4767], ["In", 0.7437, 0.7257, 0.4586], ["Sb", 0.1472, 0.3744, 0.4315], ["Sb", 0.365, 0.1354, 0.4372], ["Sb", 0.1207, 0.8919, 0.4389], ["Sb", 0.3673, 0.6397, 0.4349], ["Sb", 0.6171, 0.3816, 0.4328], ["Sb", 0.8833, 0.1381, 0.4354], ["Sb", 0.6329, 0.8742, 0.4193], ["Sb", 0.9001, 0.6084, 0.4288], ["In", 0.0083, 0.2568, 0.3849], ["In", 0.2473, 0.9994, 0.3868], ["In", 0.0103, 0.759, 0.3869], ["In", 0.26, 0.5082, 0.3837], ["In", 0.4967, 0.25, 0.3855], ["In", 0.7656, 0.0131, 0.3831], ["In", 0.4937, 0.7451, 0.3821], ["In", 0.7535, 0.499, 0.385], ["Sb", 0.125, 0.125, 0.3362], ["Sb", 0.375, 0.375, 0.3362], ["Sb", 0.125, 0.625, 0.3362], ["Sb", 0.375, 0.875, 0.3362], ["Sb", 0.625, 0.125, 0.3362], ["Sb", 0.875, 0.375, 0.3362], ["Sb", 0.625, 0.625, 0.3362], ["Sb", 0.875, 0.875, 0.3362], ["In", 0.0, 0.0, 0.2882], ["In", 0.25, 0.25, 0.2882], ["In", 0.0, 0.5, 0.2882], ["In", 0.25, 0.75, 0.2882], ["In", 0.5, 0.0, 0.2882], ["In", 0.75, 0.25, 0.2882], ["In", 0.5, 0.5, 0.2882], ["In", 0.75, 0.75, 0.2882], ["Sb", 0.125, 0.375, 0.2401], ["Sb", 0.375, 0.125, 0.2401], ["Sb", 0.125, 0.875, 0.2401], ["Sb", 0.375, 0.625, 0.2401], ["Sb", 0.625, 0.375, 0.2401], ["Sb", 0.875, 0.125, 0.2401], ["Sb", 0.625, 0.875, 0.2401], ["Sb", 0.875, 0.625, 0.2401], ["In", 0.0, 0.25, 0.1921], ["In", 0.25, 0.0, 0.1921], ["In", 0.0, 0.75, 0.1921], ["In", 0.25, 0.5, 0.1921], ["In", 0.5, 0.25, 0.1921], ["In", 0.75, 0.0, 0.1921], ["In", 0.5, 0.75, 0.1921], ["In", 0.75, 0.5, 0.1921], ["Sb", 0.125, 0.125, 0.1441], ["Sb", 0.375, 0.375, 0.1441], ["Sb", 0.125, 0.625, 0.1441], ["Sb", 0.375, 0.875, 0.1441], ["Sb", 0.625, 0.125, 0.1441], ["Sb", 0.875, 0.375, 0.1441], ["Sb", 0.625, 0.625, 0.1441], ["Sb", 0.875, 0.875, 0.1441], ["In", 0.9949, 0.0031, 0.0937], ["In", 0.2481, 0.2498, 0.0963], ["In", 0.0015, 0.5004, 0.095], ["In", 0.2419, 0.7593, 0.0943], ["In", 0.4952, 0.0019, 0.095], ["In", 0.756, 0.2453, 0.0976], ["In", 0.4941, 0.5068, 0.0992], ["In", 0.7566, 0.7472, 0.0929], ["Sb", 0.1121, 0.3601, 0.0476], ["Sb", 0.3791, 0.1373, 0.0478], ["Sb", 0.1249, 0.8898, 0.0436], ["Sb", 0.3707, 0.6223, 0.0494], ["Sb", 0.6223, 0.3749, 0.0578], ["Sb", 0.8676, 0.1303, 0.0435], ["Sb", 0.6231, 0.8812, 0.0456], ["Sb", 0.8696, 0.608, 0.0458], ["In", 0.9865, 0.2528, 0.9885], ["In", 0.2287, 0.0523, 0.9996], ["In", 0.0024, 0.74, 0.005], ["In", 0.2757, 0.455, 0.0107], ["In", 0.5095, 0.2697, 0.0005], ["In", 0.7071, 0.041, 0.9969], ["In", 0.5321, 0.7127, 0.0066], ["In", 0.7242, 0.4532, 0.9935], ["O", 0.3786, 0.6719, 0.7632], ["O", 0.3279, 0.8505, 0.8964], ["Ga", 0.6213, 0.7149, 0.8711], ["O", 0.9425, 0.7022, 0.7303], ["Ga", 0.4518, 0.0049, 0.7871], ["Ga", 0.8889, 0.6972, 0.7817], ["O", 0.8566, 0.4063, 0.8871], ["O", 0.8645, 0.7751, 0.9636], ["O", 0.6713, 0.9834, 0.718], ["O", 0.1563, 0.3199, 0.7458], ["O", 0.4281, 0.7312, 0.5913], ["O", 0.4338, 0.4602, 0.9104], ["O", 0.1154, 0.8802, 0.6838], ["Ti", 0.2426, 0.9529, 0.8134], ["O", 0.4871, 0.5229, 0.5367], ["Ti", 0.5222, 0.8937, 0.7186], ["O", 0.4465, 0.1259, 0.8143], ["O", 0.576, 0.3256, 0.545], ["O", 0.504, 0.161, 0.6729], ["O", 0.6014, 0.3715, 0.9633], ["O", 0.5636, 0.9341, 0.5174], ["O", 0.1888, 0.606, 0.6349], ["Ti", 0.684, 0.0136, 0.5317], ["Ti", 0.8459, 0.4503, 0.7739], ["O", 0.3052, 0.0229, 0.9484], ["O", 0.057, 0.9992, 0.8162], ["O", 0.1837, 0.8407, 0.5446], ["O", 0.9781, 0.954, 0.9624], ["Ti", 0.7097, 0.6389, 0.5429], ["O", 0.446, 0.0269, 0.7322], ["Ti", 0.7207, 0.6418, 0.6332], ["O", 0.8138, 0.976, 0.5132], ["O", 0.8748, 0.8881, 0.6817], ["O", 0.1467, 0.4903, 0.5365], ["O", 0.8799, 0.325, 0.6711], ["Ti", 0.7503, 0.2975, 0.8615], ["Ti", 0.2756, 0.3413, 0.7215], ["O", 0.8903, 0.5595, 0.7968], ["Ga", 0.1387, 0.1662, 0.6915], ["O", 0.3643, 0.2649, 0.7542], ["O", 0.0209, 0.725, 0.6603], ["Ti", 0.9784, 0.6983, 0.8692], ["O", 0.1136, 0.6697, 0.8879], ["O", 0.6824, 0.731, 0.9185], ["Ti", 0.922, 0.4421, 0.9362], ["O", 0.9637, 0.8218, 0.8942], ["O", 0.1056, 0.9824, 0.9022], ["Ga", 0.139, 0.6247, 0.5499], ["Ga", 0.9328, 0.7098, 0.6113], ["Ti", 0.2048, 0.9645, 0.6486], ["Ga", 0.4362, 0.9473, 0.6213], ["O", 0.6286, 0.3788, 0.6821], ["O", 0.4048, 0.8198, 0.7146], ["O", 0.6673, 0.4078, 0.883], ["Ti", 0.4294, 0.3899, 0.781], ["Ga", 0.9881, 0.3642, 0.7074], ["O", 0.3694, 0.3434, 0.5264], ["O", 0.1312, 0.6807, 0.9754], ["O", 0.6324, 0.2577, 0.833], ["Ti", 0.6676, 0.8936, 0.618], ["O", 0.6583, 0.6142, 0.4879], ["Ti", 0.9713, 0.0438, 0.774], ["O", 0.0623, 0.2792, 0.6748], ["O", 0.7794, 0.5358, 0.9411], ["Ti", 0.846, 0.3995, 0.5476], ["O", 0.0812, 0.403, 0.609], ["Ti", 0.0674, 0.2888, 0.7923], ["Ti", 0.0392, 0.929, 0.8632], ["O", 0.4201, 0.6127, 0.6813], ["O", 0.9708, 0.4049, 0.5239], ["O", 0.9168, 0.1501, 0.9431], ["Ga", 0.4986, 0.2306, 0.8448], ["Ga", 0.769, 0.5222, 0.8834], ["O", 0.0163, 0.0203, 0.5528], ["O", 0.3005, 0.6898, 0.8355], ["O", 0.2759, 0.2065, 0.692], ["O", 0.436, 0.3862, 0.6775], ["O", 0.8754, 0.0722, 0.7219], ["O", 0.5892, 0.1379, 0.9739], ["O", 0.6275, 0.5861, 0.596], ["Ga", 0.3674, 0.0942, 0.6927], ["O", 0.7646, 0.7565, 0.7772], ["O", 0.0354, 0.3487, 0.8375], ["Ti", 0.4859, 0.6641, 0.7254], ["O", 0.6625, 0.275, 0.6258], ["O", 0.6816, 0.7708, 0.642], ["Ti", 0.9769, 0.3129, 0.6259], ["O", 0.3409, 0.031, 0.6405], ["O", 0.112, 0.6577, 0.4968], ["O", 0.7935, 0.3405, 0.8123], ["O", 0.7718, 0.9924, 0.9423], ["O", 0.4862, 0.6667, 0.8709], ["O", 0.1609, 0.8534, 0.8491], ["Ti", 0.42, 0.6082, 0.9134], ["Ga", 0.2915, 0.7699, 0.7423], ["O", 0.3704, 0.9095, 0.5742], ["O", 0.4738, 0.5093, 0.8129], ["Ti", 0.8856, 0.899, 0.934], ["Ti", 0.7444, 0.2904, 0.6776], ["O", 0.4831, 0.653, 0.9539], ["Ti", 0.0296, 0.0682, 0.6038], ["O", 0.2471, 0.4328, 0.6736], ["O", 0.8459, 0.0115, 0.7912], ["O", 0.008, 0.9081, 0.746], ["O", 0.7737, 0.28, 0.5355], ["O", 0.5762, 0.7157, 0.5457], ["O", 0.92, 0.842, 0.5916], ["Ga", 0.1474, 0.9588, 0.7324], ["Ti", 0.2943, 0.7896, 0.5783], ["O", 0.5563, 0.6823, 0.7955], ["Ti", 0.6772, 0.2893, 0.7779], ["O", 0.6449, 0.8232, 0.8404], ["O", 0.5474, 0.9111, 0.5927], ["O", 0.7288, 0.1587, 0.685], ["O", 0.3354, 0.4489, 0.7488], ["O", 0.7267, 0.9, 0.5706], ["O", 0.8703, 0.3837, 0.9813], ["Ti", 0.2434, 0.7531, 0.875], ["Ga", 0.5549, 0.3811, 0.9135], ["O", 0.7996, 0.6729, 0.5848], ["O", 0.7713, 0.5098, 0.5379], ["O", 0.9762, 0.8525, 0.5174], ["O", 0.4212, 0.5053, 0.6067], ["O", 0.0841, 0.0864, 0.7307], ["O", 0.8729, 0.6222, 0.8823], ["O", 0.7829, 0.7451, 0.5175], ["Ti", 0.4896, 0.8321, 0.5451], ["O", 0.0176, 0.5401, 0.9401], ["O", 0.8639, 0.6239, 0.6477], ["Ti", 0.6729, 0.4827, 0.7171], ["O", 0.0782, 0.173, 0.8899], ["O", 0.2056, 0.704, 0.7087], ["O", 0.8663, 0.2121, 0.8703], ["O", 0.2526, 0.9999, 0.6996], ["O", 0.9899, 0.1806, 0.7895], ["Ga", 0.0429, 0.0738, 0.9353], ["O", 0.5581, 0.9152, 0.7751], ["O", 0.0238, 0.4926, 0.6856], ["Ti", 0.5242, 0.2942, 0.6514], ["O", 0.3968, 0.3135, 0.826], ["O", 0.1525, 0.2572, 0.5348], ["Ga", 0.9221, 0.5939, 0.6951], ["O", 0.966, 0.3725, 0.7593], ["O", 0.2309, 0.4788, 0.9503], ["O", 0.6793, 0.5934, 0.8512], ["O", 0.5524, 0.3422, 0.7653], ["Ga", 0.5714, 0.1322, 0.9202], ["Ti", 0.9823, 0.8279, 0.7034], ["O", 0.5296, 0.945, 0.6655], ["O", 0.4589, 0.3009, 0.6065], ["O", 0.6994, 0.1674, 0.8992], ["Ti", 0.8282, 0.1031, 0.9067], ["O", 0.2626, 0.0634, 0.7829], ["O", 0.6779, 0.1594, 0.7674], ["Ga", 0.844, 0.852, 0.544], ["O", 0.6838, 0.5741, 0.6776], ["O", 0.0505, 0.7044, 0.5788], ["O", 0.5042, 0.2507, 0.8992], ["Ti", 0.3551, 0.9878, 0.903], ["O", 0.1979, 0.2334, 0.8205], ["Ga", 0.133, 0.4853, 0.65], ["O", 0.9728, 0.7448, 0.8202], ["Ti", 0.1642, 0.7272, 0.6606], ["Ga", 0.9871, 0.2822, 0.8805], ["Ga", 0.6665, 0.2473, 0.5725], ["O", 0.7132, 0.008, 0.6427], ["O", 0.2158, 0.8693, 0.7669], ["O", 0.9035, 0.998, 0.8864], ["Ti", 0.2072, 0.1881, 0.8718], ["O", 0.6678, 0.1092, 0.5674], ["O", 0.649, 0.1001, 0.4881], ["Ti", 0.3743, 0.497, 0.6582], ["O", 0.1029, 0.9384, 0.608], ["O", 0.3723, 0.3469, 0.9805], ["O", 0.8744, 0.3812, 0.5985], ["O", 0.2507, 0.8188, 0.6305], ["Ti", 0.4959, 0.6128, 0.5788], ["O", 0.0055, 0.2108, 0.595], ["O", 0.922, 0.0584, 0.6363], ["Ga", 0.3204, 0.1897, 0.7959], ["O", 0.5874, 0.767, 0.7259], ["O", 0.2878, 0.6489, 0.9151], ["O", 0.6991, 0.4825, 0.7764], ["O", 0.2706, 0.6681, 0.5525], ["Ga", 0.7548, 0.0512, 0.7534], ["O", 0.5544, 0.5465, 0.7351], ["O", 0.3716, 0.9166, 0.8168], ["Ga", 0.6094, 0.5512, 0.8061], ["Ga", 0.6139, 0.0679, 0.679], ["Ga", 0.3229, 0.3798, 0.9311], ["Ti", 0.4595, 0.3844, 0.5603], ["Ti", 0.76, 0.6771, 0.9545], ["Ti", 0.053, 0.8618, 0.563], ["Ti", 0.6395, 0.7987, 0.789], ["O", 0.8317, 0.51, 0.7226], ["Ga", 0.4219, 0.6462, 0.816], ["O", 0.6781, 0.6516, 0.9952], ["O", 0.1076, 0.1377, 0.9763], ["Ti", 0.8353, 0.0226, 0.6748], ["O", 0.0098, 0.3343, 0.9308], ["O", 0.3887, 0.8015, 0.5129], ["O", 0.4878, 0.0328, 0.9018], ["O", 0.2743, 0.0637, 0.8651], ["O", 0.1355, 0.092, 0.6439], ["Ga", 0.0953, 0.3699, 0.5537], ["O", 0.2709, 0.2801, 0.9014], ["O", 0.7515, 0.3367, 0.7326], ["Ti", 0.1476, 0.5966, 0.9364]]}, "structure_after_r2scan": {"lattice_angstrom": [[13.113, 0.0, 0.0], [0.0, 13.113, 0.0], [0.0, 0.0, 34.128]], "sites_fractional": [["In", 0.958, 0.0037, 0.4935], ["In", 0.2514, 0.2711, 0.4931], ["In", 0.0449, 0.5153, 0.4816], ["In", 0.23, 0.7679, 0.4843], ["In", 0.5193, 0.0095, 0.4649], ["In", 0.7173, 0.2329, 0.4784], ["In", 0.5177, 0.5363, 0.478], ["In", 0.7376, 0.725, 0.4598], ["Sb", 0.1431, 0.3755, 0.4321], ["Sb", 0.3616, 0.1333, 0.4386], ["Sb", 0.1123, 0.8984, 0.4369], ["Sb", 0.3656, 0.6388, 0.4355], ["Sb", 0.6141, 0.3788, 0.4337], ["Sb", 0.8788, 0.1387, 0.4361], ["Sb", 0.6294, 0.873, 0.4194], ["Sb", 0.8959, 0.6111, 0.4298], ["In", 0.0074, 0.2564, 0.3853], ["In", 0.2477, 0.9998, 0.3861], ["In", 0.0086, 0.7576, 0.386], ["In", 0.2586, 0.5068, 0.384], ["In", 0.4939, 0.2478, 0.3858], ["In", 0.7641, 0.0118, 0.3832], ["In", 0.4911, 0.7423, 0.3818], ["In", 0.7513, 0.4965, 0.3854], ["Sb", 0.125, 0.125, 0.3362], ["Sb", 0.375, 0.375, 0.3362], ["Sb", 0.125, 0.625, 0.3362], ["Sb", 0.375, 0.875, 0.3362], ["Sb", 0.625, 0.125, 0.3362], ["Sb", 0.875, 0.375, 0.3362], ["Sb", 0.625, 0.625, 0.3362], ["Sb", 0.875, 0.875, 0.3362], ["In", 0.0, 0.0, 0.2882], ["In", 0.25, 0.25, 0.2882], ["In", 0.0, 0.5, 0.2882], ["In", 0.25, 0.75, 0.2882], ["In", 0.5, 0.0, 0.2882], ["In", 0.75, 0.25, 0.2882], ["In", 0.5, 0.5, 0.2882], ["In", 0.75, 0.75, 0.2882], ["Sb", 0.125, 0.375, 0.2401], ["Sb", 0.375, 0.125, 0.2401], ["Sb", 0.125, 0.875, 0.2401], ["Sb", 0.375, 0.625, 0.2401], ["Sb", 0.625, 0.375, 0.2401], ["Sb", 0.875, 0.125, 0.2401], ["Sb", 0.625, 0.875, 0.2401], ["Sb", 0.875, 0.625, 0.2401], ["In", 0.0, 0.25, 0.1921], ["In", 0.25, 0.0, 0.1921], ["In", 0.0, 0.75, 0.1921], ["In", 0.25, 0.5, 0.1921], ["In", 0.5, 0.25, 0.1921], ["In", 0.75, 0.0, 0.1921], ["In", 0.5, 0.75, 0.1921], ["In", 0.75, 0.5, 0.1921], ["Sb", 0.125, 0.125, 0.1441], ["Sb", 0.375, 0.375, 0.1441], ["Sb", 0.125, 0.625, 0.1441], ["Sb", 0.375, 0.875, 0.1441], ["Sb", 0.625, 0.125, 0.1441], ["Sb", 0.875, 0.375, 0.1441], ["Sb", 0.625, 0.625, 0.1441], ["Sb", 0.875, 0.875, 0.1441], ["In", 0.9949, 0.0022, 0.0935], ["In", 0.248, 0.2495, 0.096], ["In", 0.0006, 0.5005, 0.0954], ["In", 0.2408, 0.7596, 0.0945], ["In", 0.4957, 0.0006, 0.0946], ["In", 0.756, 0.2449, 0.0978], ["In", 0.4916, 0.5087, 0.0992], ["In", 0.7559, 0.7471, 0.093], ["Sb", 0.1083, 0.3584, 0.0472], ["Sb", 0.3775, 0.1353, 0.0468], ["Sb", 0.1209, 0.8853, 0.0425], ["Sb", 0.3659, 0.6204, 0.0482], ["Sb", 0.6198, 0.374, 0.0587], ["Sb", 0.865, 0.1285, 0.0431], ["Sb", 0.6211, 0.877, 0.0441], ["Sb", 0.8651, 0.6036, 0.0458], ["In", 0.9818, 0.2513, 0.9885], ["In", 0.2234, 0.0482, 0.0005], ["In", 0.9954, 0.7368, 0.0047], ["In", 0.2704, 0.4536, 0.0099], ["In", 0.5067, 0.2707, 0.0008], ["In", 0.7039, 0.0386, 0.9972], ["In", 0.5278, 0.7085, 0.0058], ["In", 0.7181, 0.4547, 0.9939], ["O", 0.3711, 0.6684, 0.7634], ["O", 0.3217, 0.8488, 0.8961], ["Ga", 0.6135, 0.7103, 0.8714], ["O", 0.9355, 0.6949, 0.7295], ["Ga", 0.4489, 0.001, 0.7869], ["Ga", 0.8837, 0.6893, 0.7813], ["O", 0.8498, 0.401, 0.8862], ["O", 0.8577, 0.7689, 0.963], ["O", 0.6625, 0.9779, 0.7178], ["O", 0.1495, 0.3138, 0.7464], ["O", 0.4264, 0.731, 0.5924], ["O", 0.4267, 0.4573, 0.9098], ["O", 0.1062, 0.8791, 0.683], ["Ti", 0.2387, 0.9472, 0.8133], ["O", 0.4794, 0.5176, 0.5377], ["Ti", 0.5183, 0.8889, 0.7184], ["O", 0.4396, 0.1208, 0.8147], ["O", 0.5637, 0.3178, 0.5457], ["O", 0.4965, 0.1555, 0.673], ["O", 0.5946, 0.3743, 0.9634], ["O", 0.5538, 0.9277, 0.5176], ["O", 0.1781, 0.5983, 0.6372], ["Ti", 0.6734, 0.0074, 0.5333], ["Ti", 0.8379, 0.4424, 0.7741], ["O", 0.2985, 0.0211, 0.9484], ["O", 0.0461, 0.9934, 0.8161], ["O", 0.1769, 0.8275, 0.5439], ["O", 0.969, 0.9481, 0.9619], ["Ti", 0.7012, 0.6335, 0.5433], ["O", 0.4406, 0.022, 0.7323], ["Ti", 0.7146, 0.6365, 0.6333], ["O", 0.8042, 0.9728, 0.5146], ["O", 0.8664, 0.8811, 0.6813], ["O", 0.1303, 0.4882, 0.536], ["O", 0.8718, 0.3171, 0.6717], ["Ti", 0.7423, 0.2907, 0.862], ["Ti", 0.2687, 0.3355, 0.722], ["O", 0.8843, 0.5519, 0.7963], ["Ga", 0.1314, 0.1605, 0.6913], ["O", 0.3584, 0.2595, 0.7549], ["O", 0.0148, 0.7245, 0.6592], ["Ti", 0.9728, 0.6934, 0.8685], ["O", 0.1076, 0.6676, 0.8878], ["O", 0.6748, 0.7297, 0.9186], ["Ti", 0.9145, 0.4382, 0.9354], ["O", 0.9567, 0.8179, 0.8928], ["O", 0.098, 0.9789, 0.903], ["Ga", 0.1374, 0.6228, 0.5497], ["Ga", 0.9268, 0.7038, 0.6108], ["Ti", 0.1978, 0.9575, 0.6483], ["Ga", 0.4298, 0.9448, 0.6208], ["O", 0.62, 0.3735, 0.6828], ["O", 0.3995, 0.8157, 0.7152], ["O", 0.6609, 0.4021, 0.8827], ["Ti", 0.4216, 0.3843, 0.7817], ["Ga", 0.9787, 0.3566, 0.7075], ["O", 0.3566, 0.3417, 0.5287], ["O", 0.1235, 0.6737, 0.9757], ["O", 0.6244, 0.2504, 0.8333], ["Ti", 0.6596, 0.8874, 0.6188], ["O", 0.6541, 0.6103, 0.4883], ["Ti", 0.9636, 0.0383, 0.7736], ["O", 0.0545, 0.2731, 0.6749], ["O", 0.773, 0.5328, 0.9393], ["Ti", 0.8357, 0.3927, 0.5487], ["O", 0.0731, 0.3964, 0.6089], ["Ti", 0.0606, 0.2834, 0.7924], ["Ti", 0.0322, 0.9258, 0.8635], ["O", 0.4123, 0.6092, 0.6819], ["O", 0.9584, 0.3968, 0.5241], ["O", 0.9113, 0.1447, 0.9433], ["Ga", 0.4908, 0.2246, 0.846], ["Ga", 0.7631, 0.517, 0.8821], ["O", 0.0112, 0.0156, 0.5524], ["O", 0.294, 0.6868, 0.8359], ["O", 0.2686, 0.2004, 0.6929], ["O", 0.4292, 0.3823, 0.6795], ["O", 0.8666, 0.0652, 0.7219], ["O", 0.5872, 0.1371, 0.9743], ["O", 0.6203, 0.5831, 0.5963], ["Ga", 0.3595, 0.0875, 0.6932], ["O", 0.76, 0.7502, 0.7773], ["O", 0.0296, 0.3451, 0.8374], ["Ti", 0.479, 0.6611, 0.7257], ["O", 0.6518, 0.2716, 0.6261], ["O", 0.6739, 0.7649, 0.6427], ["Ti", 0.9691, 0.3071, 0.6262], ["O", 0.3335, 0.0255, 0.6411], ["O", 0.1197, 0.6553, 0.4964], ["O", 0.7837, 0.3334, 0.8117], ["O", 0.7649, 0.9891, 0.9421], ["O", 0.4784, 0.6638, 0.8705], ["O", 0.1547, 0.8521, 0.8491], ["Ti", 0.4121, 0.6046, 0.913], ["Ga", 0.2854, 0.7671, 0.7421], ["O", 0.364, 0.9066, 0.5747], ["O", 0.4656, 0.5055, 0.8127], ["Ti", 0.8769, 0.894, 0.9331], ["Ti", 0.7357, 0.2857, 0.6782], ["O", 0.4775, 0.65, 0.9527], ["Ti", 0.0246, 0.0633, 0.6035], ["O", 0.2402, 0.4252, 0.6741], ["O", 0.8377, 0.0074, 0.7912], ["O", 0.0003, 0.9026, 0.7454], ["O", 0.7632, 0.273, 0.5368], ["O", 0.567, 0.7092, 0.5451], ["O", 0.9153, 0.837, 0.5909], ["Ga", 0.1391, 0.953, 0.7321], ["Ti", 0.2875, 0.7824, 0.5773], ["O", 0.5495, 0.6782, 0.7951], ["Ti", 0.6682, 0.2811, 0.7782], ["O", 0.639, 0.8179, 0.8405], ["O", 0.5412, 0.9062, 0.5925], ["O", 0.7214, 0.1535, 0.6848], ["O", 0.3274, 0.4432, 0.7495], ["O", 0.7194, 0.8928, 0.5716], ["O", 0.8636, 0.383, 0.9809], ["Ti", 0.2369, 0.7508, 0.8754], ["Ga", 0.5483, 0.3792, 0.9136], ["O", 0.7932, 0.6672, 0.5855], ["O", 0.7599, 0.503, 0.5393], ["O", 0.9687, 0.8507, 0.5165], ["O", 0.4175, 0.5006, 0.6084], ["O", 0.0765, 0.0811, 0.7306], ["O", 0.866, 0.6182, 0.8804], ["O", 0.777, 0.7401, 0.5185], ["Ti", 0.4803, 0.8262, 0.5462], ["O", 0.0103, 0.5366, 0.9383], ["O", 0.8584, 0.6191, 0.6479], ["Ti", 0.6648, 0.4774, 0.7174], ["O", 0.0716, 0.1691, 0.89], ["O", 0.1969, 0.7036, 0.7091], ["O", 0.8604, 0.2075, 0.8703], ["O", 0.2463, 0.9929, 0.6999], ["O", 0.9837, 0.1747, 0.7899], ["Ga", 0.037, 0.069, 0.9366], ["O", 0.5532, 0.9095, 0.7751], ["O", 0.0153, 0.4844, 0.6857], ["Ti", 0.5159, 0.2891, 0.6519], ["O", 0.3903, 0.3084, 0.8267], ["O", 0.1423, 0.2532, 0.5345], ["Ga", 0.914, 0.5854, 0.6952], ["O", 0.9583, 0.3646, 0.7594], ["O", 0.2245, 0.4748, 0.9494], ["O", 0.6701, 0.5882, 0.8516], ["O", 0.5462, 0.341, 0.7658], ["Ga", 0.5665, 0.1302, 0.921], ["Ti", 0.9744, 0.8214, 0.7026], ["O", 0.5236, 0.9401, 0.6651], ["O", 0.4475, 0.2971, 0.6081], ["O", 0.6938, 0.1667, 0.8995], ["Ti", 0.822, 0.0991, 0.907], ["O", 0.2544, 0.0588, 0.7833], ["O", 0.6666, 0.1516, 0.7669], ["Ga", 0.8367, 0.8484, 0.5441], ["O", 0.6786, 0.5675, 0.6775], ["O", 0.0422, 0.6992, 0.5775], ["O", 0.498, 0.248, 0.9003], ["Ti", 0.3494, 0.9859, 0.9034], ["O", 0.1916, 0.2282, 0.821], ["Ga", 0.1251, 0.4759, 0.6505], ["O", 0.9701, 0.7361, 0.819], ["Ti", 0.1582, 0.7216, 0.6603], ["Ga", 0.981, 0.2777, 0.8801], ["Ga", 0.6553, 0.2407, 0.5731], ["O", 0.7075, 0.0024, 0.6428], ["O", 0.2083, 0.865, 0.7671], ["O", 0.8956, 0.9931, 0.8863], ["Ti", 0.2008, 0.1826, 0.8722], ["O", 0.6558, 0.1023, 0.5693], ["O", 0.6413, 0.0957, 0.4899], ["Ti", 0.3681, 0.4915, 0.6595], ["O", 0.0996, 0.9347, 0.6063], ["O", 0.3674, 0.3456, 0.9804], ["O", 0.8656, 0.3751, 0.5995], ["O", 0.2427, 0.813, 0.6302], ["Ti", 0.4875, 0.6096, 0.5797], ["O", 0.9972, 0.2051, 0.5951], ["O", 0.917, 0.0517, 0.6364], ["Ga", 0.3135, 0.184, 0.7964], ["O", 0.5819, 0.7623, 0.7254], ["O", 0.2807, 0.6485, 0.9156], ["O", 0.6931, 0.4821, 0.7762], ["O", 0.2672, 0.651, 0.5639], ["Ga", 0.7464, 0.045, 0.7531], ["O", 0.5474, 0.5435, 0.7349], ["O", 0.3678, 0.9119, 0.8159], ["Ga", 0.6013, 0.5466, 0.8061], ["Ga", 0.6068, 0.0635, 0.6787], ["Ga", 0.3174, 0.3753, 0.9308], ["Ti", 0.4497, 0.3807, 0.5615], ["Ti", 0.753, 0.6718, 0.9537], ["Ti", 0.0456, 0.856, 0.5622], ["Ti", 0.6348, 0.7934, 0.7892], ["O", 0.8252, 0.5009, 0.7225], ["Ga", 0.4146, 0.6424, 0.8159], ["O", 0.6709, 0.6402, 0.994], ["O", 0.1024, 0.1335, 0.977], ["Ti", 0.8291, 0.0164, 0.6742], ["O", 0.0022, 0.3299, 0.9304], ["O", 0.3727, 0.789, 0.5171], ["O", 0.4819, 0.0322, 0.9019], ["O", 0.2685, 0.0584, 0.8652], ["O", 0.1285, 0.086, 0.644], ["Ga", 0.0835, 0.3656, 0.5528], ["O", 0.2667, 0.2737, 0.9015], ["O", 0.7425, 0.3307, 0.7332], ["Ti", 0.1411, 0.5928, 0.936]]}, "definitions": "The barrier for holes is the channel's valence edge less the insulator's, and that for electrons is the insulator's conduction edge less the channel's. By our own rule, the glass's valence edge passes over one filled level for every 20 anions, which in oxides usually puts it 0.2 to 0.7 eV under the highest, and with nitrogen can put it further. Its conduction edge passes over up to as many empty levels that are spread over fewer than ten atoms.", "notes_on_the_results": {"caveats": ["The channel has next to no gap in this calculation, and any that the real one has would lower the barrier for electrons."]}, "run_times": ["r²SCAN and HSE06 on the channel's crystal in our DFT code (8 atoms): 59 s on 16 vCPUs (AMD EPYC).", "melt, quench and vibrations of the glass with PET-MAD, 6 runs (112 atoms): 2,426 to 2,593 s each on 4 vCPUs (AMD EPYC).", "r²SCAN relaxation of the glass in our DFT code, 6 runs (112 atoms): 169 to 519 s each on 16 vCPUs (AMD EPYC).", "levels of the glass in our DFT code, once with HSE06 and twice with dielectric-dependent PBE0, 6 runs (112 atoms): 354 to 638 s each on 16 vCPUs (AMD EPYC).", "melt and quench of the insulator on the channel with PET-MAD, 10 runs (296 atoms): 779 to 1,493 s each on 16 vCPUs (Intel Xeon).", "r²SCAN relaxation of the stack in our DFT code, 10 runs (296 atoms): 512 to 1,084 s each on 16 vCPUs (AMD EPYC, Intel Xeon)."]}